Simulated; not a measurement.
{"formula": "PbAu2F8", "space_group": "I422", "property": "refractive index and optical absorption", "method": {"name": "r²SCAN by independent particles, moved to HSE06's gap, without excitons, local fields, phonons or spin–orbit coupling", "program": "dft", "known_error": "In our tests on 54 crystals with direct gaps over 1.2 eV, it missed the refractive index measured below the gap by 3% on average, while Abbe numbers were about a quarter too high, and absorption near the edge was often only half the measured."}, "notes": ["If p, d or f levels of Pb and Au form a band edge, spin–orbit coupling mixes them, which can brighten a weak or forbidden transition, though not one that parity forbids.", "If this gap lies between the filled and the empty d levels of Au, excitations within that shell can absorb light far below it.", "The onsets share the error of HSE06's gap. In our one test on a compound with trivalent Cu, Ag or Au, the mixed-valent AgO, HSE06's gap was a few tenths of an eV narrower than the measured one, though it often overstates other metals' gaps between d levels.", "In our tests on five halides of Tl or Pb, HSE06's gap with the coupling was 0.4 to 1.0 eV narrower than the measured one.", "The remaining notes are on the crystal's structure and ground state.", "In our tests on compounds of Rh, Ir, Pd, Pt or Au with oxygen or a halogen, the gap in r²SCAN was typically 30 to 50% narrower than HSE06's, which may itself be too wide."], "caution": "Some of these results are doubtful; see the notes after them.", "values": {"refractive_index_at_long_wavelengths": 1.71, "electronic_permittivity": 2.93, "refractive_index_at_589_nm": 1.75, "refractive_index_at_589_nm_by_polarisation": {"across c": 1.7, "along c": 1.83}, "birefringence_at_long_wavelengths": 0.116, "birefringence_at_589_nm": 0.128, "abbe_number": 29, "onset_of_direct_absorption_at_1_per_μm_eV": 4.35, "onset_above_band_gap_eV": 0.7, "onset_of_direct_absorption_at_10_per_μm_eV": 4.39, "direct_absorption_at_589_nm_per_μm": 0, "efficiency_of_an_ideal_solar_cell_0.5_μm_thick_by_direct_absorption_percent": 0.0}, "structure": {"cell": {"a": 5.759, "c": 11.15}, "sites": [["Pb", "2a", 0, 0, 0], ["Au", "4d", 0, 0.5, 0.25], ["F", "16k", 0.1649, 0.326, 0.8719]], "relaxed_in": "r²SCAN", "starting_structure": "a calculated one from the Alexandria database"}, "ground_state": {"method": "r²SCAN", "program": "dft", "energy_above_hull_meV_per_atom": 0, "magnetic_order": "none"}, "notes_on_the_results": {"notes": ["Every transition is moved up by 1.59 eV, which makes the least direct gap 4.20 eV, as in HSE06. The band gap in HSE06 is 3.65 eV, and without phonons nothing is absorbed between the two.", "The transition across r²SCAN's least direct gap, at Γ, is forbidden or nearly so: its Kane energy 2|p|²/m is under 0.01 eV. The first transition at that point whose mean Kane energy is 1 eV or more lies 2.33 eV higher.", "Up to 11 eV, the mean ε₂, smoothed by 0.1 eV, has 6 peaks, of which the lowest in energy and the most prominent are 2.1 at 4.5 eV, 1.9 at 6.8 eV, 6.9 at 7.7 eV and 2.6 at 9.0 eV.", "Spin–orbit coupling, which is left out, narrows the least direct gap by 0.16 eV, and may move the onsets by as much.", "In hindsight, the test on AgO probably shows no error of HSE06's."]}, "run_times": {"this_property": ["HSE06 single point with band energies (11 atoms, 75 k-points, bands at 5 k-points): 28 s on 16 vCPUs (AMD EPYC).", "r²SCAN single point with independent-particle optics (11 atoms, 5×5×5 k-mesh, 92 bands, k·p interpolation between the k-points): 36 s on 4 vCPUs (Intel Xeon).", "r²SCAN single point with independent-particle optics (11 atoms, 5×5×5 k-mesh, 1 k-point for the optics, 20 empty bands): 13 s on 4 vCPUs (Intel Xeon).", "Together these used 11 vCPU-minutes."]}}